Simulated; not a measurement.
{"property": "migration barrier of a dopant or an impurity", "host": "Si2N2O", "host_structure": "orthorhombic", "guest": "Ni", "defect": "interstitial Ni", "charge": 0, "unpaired_electrons": 0, "choice_of_charge": "A rough first look in r²SCAN tried the charges +2, +1 and 0. This one was taken as the lowest of those over part of the gap. It needn't be the stable one at a given Fermi level.", "definition": "The highest point of the lowest path that was found on which the guest can travel without end in at least one direction, counted from the defect's lowest form (a form is a relaxed local minimum), at a fixed charge and spin. As for diffusion in equilibrium, the path needn't pass through that form, though a guest that starts there has to get out of it first. The guest may take a host atom's site while that atom stays beside it (within 3.3 Å for the lowest form, unless the path has a lower one, and about 4.7 Å on the way, or 0.3 Å more in the larger cell). It leaves out the energy to form the defect, and any trapping at others.", "method": "Plane-wave PAW DFT in our DFT code, on the host's r²SCAN lattice, with the supercell fixed and all atoms free. Forms were relaxed from many starts and joined by climbing-image elastic bands, in r²SCAN at 420 eV, in 80 sites with one mean-value k-point. The search then went on from its low forms and hops in 240 sites with the Γ point. In all it took 147 relaxations and 93 bands in r²SCAN. r²SCAN's barrier is from single points on the deciding structures, at 520 eV with one mean-value k-point. HSE06's adds to each of those the change from r²SCAN to HSE06 in the 80-site cell, where both relaxed the forms and the bands. HSE06 had no search of its own. The barrier has no spin polarisation. Single points at 420 eV, with the searches' k-points, then tested the lowest form and the highest saddle against r²SCAN's triplet and, if that lay under 2.5 eV above, against a start with opposite spins. Warnings about magnetism can come from those. There is no zero-point, thermal, spin–orbit or added dispersion term.", "known_errors": "Against measured barriers of interstitials, r²SCAN missed 13 in covalent semiconductors, mostly silicon, by 0.11 eV on average (at worst 0.75 too low); 5 of H, Li and He in TiO₂, SnO₂ and In₂O₃ by 0.42 eV on average (at worst 1.15 too low); and 10 loosely measured ones, most in nitrides, by 0.43 eV on average (at worst 1.15 too low). HSE06 did about as well. None was of a halogen or in HfO₂, ZrO₂ or Al₂O₃, and a measured barrier can include trapping or be along a harder direction. The search can miss a lower form or path. A second one, with other random starts and twice the effort, moved 3 of 97 barriers by over 0.1 eV. VASP, on the same structures, came within 0.02 eV of 18 r²SCAN barriers of closed-shell defects in hosts with a gap, on average, and 0.11 at worst.", "migration_barrier_eV": {"r2SCAN": 0.66, "HSE06": 0.62}, "r2SCAN_barrier_is_for_travel": "along [0 0 1]", "directions": {"about": "These are r²SCAN's as relaxed, and those by extent count from form A. Directions and planes are in the conventional cell, and stand for their equivalents, which together may span more dimensions than one path does. All but the lowest had a lighter search, and so are upper bounds.", "r2SCAN_barriers_by_extent_of_travel_eV": {"along [0 0 1]": 0.66, "within the (1 0 0) plane": 2.04}}, "path": {"about": "Structures and energies here are r²SCAN's as relaxed, before the final single points, and energies count from form A. A letter stands for all of a form's copies by symmetry, and a hop may be taken either way. Up to five of the lowest forms are listed, with those on the path. Other atoms than those named may lie well off their sites.", "forms": {"A": {"r2SCAN_energy_eV": 0.0, "is": "Ni between the sites. Nearest to the guest are 1 O at 1.95 Å, 1 N at 1.95 Å and 2 Si at 2.38 to 2.39 Å."}, "B": {"r2SCAN_energy_eV": 0.03, "is": "Ni between the sites. Nearest to the guest are 2 N at 1.93 Å."}, "C": {"r2SCAN_energy_eV": 0.22, "is": "Ni between the sites. Nearest to the guest are 2 O at 1.91 to 2.00 Å."}, "D": {"r2SCAN_energy_eV": 0.26, "is": "Ni between the sites. Nearest to the guest are 1 N at 1.96 Å, 1 O at 2.06 Å and 1 Si at 2.31 Å."}, "E": {"r2SCAN_energy_eV": 0.37, "is": "Ni between the sites. Nearest to the guest are 1 O at 1.98 Å, 1 N at 2.10 Å, 1 O at 2.19 Å and 1 Si at 2.24 Å."}}, "hops": [{"hop": 1, "between": ["B", "A"], "largest_moves": "Ni by 0.8 Å", "r2SCAN_energies_along_it_eV": [0.03, 0.07, 0.05, 0.02, 0.0]}, {"hop": 2, "between": ["B", "D"], "largest_moves": "Ni by 1.3 Å", "r2SCAN_energies_along_it_eV": [0.03, 0.05, 0.03, 0.38, 0.26]}, {"hop": 3, "between": ["D", "E"], "largest_moves": "Ni by 1.2 Å", "r2SCAN_energies_along_it_eV": [0.26, 0.42, 0.66, 0.49, 0.37], "is_the_highest": true}, {"hop": 4, "between": ["C", "E"], "largest_moves": "Ni by 0.6 Å", "r2SCAN_energies_along_it_eV": [0.22, 0.25, 0.34, 0.38, 0.37]}, {"hop": 5, "between": ["C", "D"], "largest_moves": "Ni by 1.5 Å", "r2SCAN_energies_along_it_eV": [0.22, 0.37, 0.63, 0.4, 0.26]}], "a_sequence_of_hops_that_repeats": [1, 2, 3, 4, 5, 2, 1], "at_the_highest_saddle": "Nearest to the guest are 2 O at 2.14 to 2.23 Å, 2 N at 2.17 to 2.24 Å and 3 Si at 2.29 to 2.64 Å."}, "r2SCAN_as_relaxed_by_sites_in_the_supercell_eV": {"80": 0.66, "240": 0.66, "80, for the larger cell's form and saddle": 0.66}, "structures": {"about": "The cells are the host's r²SCAN ones. The atoms are those within 4.5 Å of the guest, in Å from it, as r²SCAN relaxed them. The saddle needn't lie beside the lowest form.", "space_group": "Cmc2_1 (36)", "conventional_cell_ang": [[8.884, 0.0, 0.0], [0.0, 5.501, 0.0], [0.0, 0.0, 4.856]], "supercell_ang": [[8.884, 11.003, 0.0], [8.884, -11.003, 0.0], [8.884, 0.0, -14.568]], "lowest_form": ["Ni 0.00 0.00 0.00", "O 0.41 -0.04 1.91", "N -1.50 0.54 -1.13", "Si -1.11 2.08 -0.30", "Si -1.21 0.41 2.02", "N 2.24 0.55 -1.09", "Si -2.48 -0.69 -0.33", "O 0.40 2.63 -0.65", "N -2.27 -0.82 1.38", "N -1.56 1.97 1.36", "Si 1.92 2.11 -0.34", "Si 1.99 0.42 2.10", "Si -1.19 0.41 -2.82", "O 0.38 0.09 -3.10", "O 0.37 -3.08 -0.58", "N -2.14 -2.20 -1.10", "N 2.29 1.94 1.34", "N 2.92 -0.81 1.33", "Si 3.24 -0.67 -0.35", "Si 1.94 0.42 -2.79", "Si -1.20 -3.43 -0.34", "N 2.87 -2.18 -1.10", "Si 1.95 -3.42 -0.34", "N -2.13 3.28 -1.08", "Si -2.55 -2.36 2.11", "N -1.56 0.56 3.73", "O -4.05 -0.33 -0.63", "N -1.58 -3.57 1.34", "N -2.13 -0.83 -3.54", "N -1.57 1.93 -3.54", "Si -2.50 -2.34 -2.77", "N 2.32 -3.56 1.33", "N 2.34 0.58 3.77"], "highest_saddle": ["Ni 0.00 0.00 0.00", "O -0.66 -1.89 0.76", "N 1.90 -1.03 0.26", "O -0.68 1.29 -1.69", "N 1.31 1.80 0.28", "Si 0.94 1.55 -1.40", "Si 2.19 0.52 1.04", "Si 0.93 -2.25 1.03", "Si 2.22 -1.14 -1.44", "N 1.93 0.38 -2.21", "Si -2.25 1.62 -1.42", "N -2.61 1.77 0.26", "N 1.87 0.38 2.72", "N -3.17 -0.99 0.26", "Si -2.25 -2.24 1.02", "N 1.29 -2.38 -2.18", "O -0.65 1.28 3.21", "Si 0.91 3.30 1.03", "Si -3.53 0.52 1.02", "O -0.67 3.61 0.77", "N 1.28 -2.38 2.70", "N -3.18 0.37 -2.17", "Si 0.92 1.62 3.45", "O 3.77 0.84 0.77", "N 1.27 -3.75 0.26", "Si -3.53 -1.14 -1.42", "N 1.28 3.09 -2.16", "Si -2.24 3.28 1.01", "N -2.60 -2.38 -2.17", "N -3.16 0.37 2.69", "Si 0.91 -3.89 -1.42", "Si 2.22 -1.14 3.46", "N 1.27 3.14 2.71", "Si -2.23 1.61 3.44", "O 3.80 -1.50 -1.68", "N -2.60 -2.38 2.69"]}, "warnings_in_any_run_including_those_set_aside": {"cutoff_below_recommended": "The cutoff of 420 eV is below the recommended 500 eV.", "changed_orbitals": "An atom's p, d or f electrons moved to other orbitals or atoms between two SCF runs.", "neb_end_point": "The first end point is at least 0.032 eV higher than another geometry on the same side of the energy maximum, so the barrier from this end point is underestimated.", "neb_electronic_states": "The barrier may be based on energies from two different electronic states.", "lost_moment": "An atom or the cell lost its initial magnetic moment."}, "run_times": ["a first look at one charge, with several r²SCAN relaxations side by side, in our DFT code (81 atoms): 366 s on 16 vCPUs (AMD EPYC).", "a stretch of the search, which is many r²SCAN relaxations and elastic bands, in our DFT code, 2 runs (81 to 241 atoms): 3,455 to 5,224 s each on 16 vCPUs (AMD EPYC).", "r²SCAN single point, in our DFT code, 2 runs (81 atoms): 17 to 21 s each on 16 vCPUs (AMD EPYC).", "r²SCAN single point, at the higher cutoff and on the finer mesh, in our DFT code, 4 runs (241 atoms): 41 to 48 s each on 16 vCPUs (AMD EPYC).", "relaxations in r²SCAN and then in HSE06, in our DFT code, 2 runs (81 atoms): 66 to 68 s each on 16 vCPUs (AMD EPYC).", "elastic bands in r²SCAN and then in HSE06, with their ends' relaxations, in our DFT code, 2 runs (81 atoms): 208 to 232 s each on 16 vCPUs (AMD EPYC).", "HSE06 single point, in our DFT code (81 atoms): 41 s on 16 vCPUs (AMD EPYC).", "r²SCAN single points that test a closed shell against spin-polarised states, in our DFT code (241 atoms): 184 s on 16 vCPUs (AMD EPYC).", "r²SCAN and HSE06 single points that test a closed shell against spin-polarised states, in our DFT code, 2 runs (81 atoms): 164 to 654 s each on 16 vCPUs (AMD EPYC, Intel Xeon)."]}